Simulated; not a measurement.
{"formula": "HfAu4In", "space_group": "C2/m", "property": "surface energy and work function", "of": {"face": "(0 0 1)", "terminations": ["Au, with Au at 1.09 Å and Hf at 2.13 Å beneath it as cut", "In, with Au at 1.17 Å beneath it as cut"]}, "method": {"name": "r²SCAN on a slab", "program": "our DFT code", "known_error": "In our r²SCAN tests, work functions were 0.2 eV too low on average and up to 0.7 (37 faces of 16 crystals), and five elements' mean surface energies within 21% of measurement; compounds' are untested."}, "notes": ["The surface stress is rough: in our test on one face of a metal, it went from 0.8 to 1.9 N/m with the mesh and the thickness.", "The cut breaks 29.3 Au–In (2.89 to 2.98 Å) and 11.7 Au–Au (3.04 Å) bonds per nm², for the two new faces together.", "The slab's two sides differ, so its energy and stress are their means, and any pair of numbers is in the order of the terminations.", "The slab is bare and stoichiometric. A learned potential (PET-OMat) chose its cut and starting positions, from which r²SCAN relaxed it, with its middle held. A reconstruction may have been missed, and no other thickness was tried.", "The values leave out spin–orbit coupling."], "structure": {"cell": {"a": 9.301, "b": 3.668, "c": 7.086, "beta": 111.56}, "sites": [["Hf", "2a", 0, 0, 0], ["Au", "4i", 0.3356, 0, 0.1577], ["Au", "4i", 0.3339, 0, 0.677], ["In", "2c", 0, 0, 0.5]], "relaxed_in": "r²SCAN", "starting_structure": "a calculated one from the Alexandria database", "slab": {"atoms": 12, "thickness_A": 13.2, "surface_cell": {"a": 3.67, "b": 5.0, "gamma": 111.5}}}, "values": {"mean_surface_energy_J_per_m2": 0.94, "work_function_eV": [4.6, 4.5], "mean_tensile_surface_stress_averaged_over_directions_N_per_m": 1.4, "outer_atoms_move_out_from_slab_middle_A": [{"Au": -0.15}, {"In": 0.07}]}, "ground_state": {"method": "r²SCAN", "program": "our DFT code", "energy_above_hull_meV_per_atom": 9, "magnetic_order": "none"}, "repeats": [{"of": "a slab", "report": ["VASP repeated this slab, with its atoms where our DFT code left them. Its figures, with our DFT code's in brackets, are: surface energy 0.93 J/m² (0.94 J/m²); surface stress 1.4 N/m (1.4 N/m); work function 4.60 and 4.49 eV (4.60 and 4.50 eV).", "Its runs were for 2 slabs together."]}], "notes_on_the_results": {"notes": ["Another cut of this face gives 0.9 J/m²."]}, "run_times": {"this_property": ["The learned potential PET-OMat, first guess at the structure, which DFT may not use (6 atoms): 12 s on 4 vCPUs (AMD EPYC).", "The learned potential PET-OMat, screening and relaxations of candidate slabs, 3 runs (at most 112 atoms): from 46 s (1 face) to 4.9 min (16 faces) on 16 vCPUs (AMD EPYC), summing to 6.9 min.", "Our DFT code, r²SCAN relaxation in a fixed cell, 5 runs (cell with vacuum): from 37 s (24 atoms, 40 k-points, 4 steps) to 4.5 min (48 atoms, 30 k-points, 6 steps) on 16 vCPUs, summing to 12 min.", "Our DFT code, r²SCAN single point, 9 runs: from 25 s (6 atoms, 1,800 k-points) to 7.2 min (48 atoms, 64 k-points, cell with vacuum) on 16 vCPUs (Intel Xeon), summing to 21 min.", "Together these used 11 vCPU-hours.", "These runs were for 5 cuts of its faces together."]}}